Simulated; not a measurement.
{"title": "A matched pair for the selective deposition of SiO₂: Si(NCO)₄, with aniline as the inhibitor, on Ru(0001) and on SiO₂", "precursor": "Si(NCO)₄ [tetrakis(isocyanato)silane]", "inhibitor": "aniline", "co-reactant": "H₂O [water]", "series": ["Selective deposition: Si(NCO)₄ [tetrakis(isocyanato)silane], after aniline, on two surfaces. The first is each member in turn, and the second is amorphous SiO₂ with 4.1 OH per nm²", "Selective deposition: each precursor, after aniline, on two surfaces. The first is bare Ru(0001), and the second is amorphous SiO₂ with 4.1 OH per nm²"], "method": "Plane-wave PAW DFT, on periodic slabs. Learned potentials quenched any glass and proposed the poses and paths, and r²SCAN+rVV10 refined the lowest, so it gives the structures, bond lengths and charges. The other functionals' energies are single points on those structures, with hybrids only where the slab has a gap. A lower pose or path may exist, and only a few sorts of first reaction were searched. On a layer those were up to three sorts at what is left of the surface, and one attack on the inhibitor.", "known_errors": "Such calculations failed our test of whether they predict a measured selectivity. A kinetic rule, which we fixed beforehand, turned their energies into a call of growth on one surface, on the other, or with no selectivity. It was right for 22 of 50 published cases (44%), where always saying “no selectivity” is right for 25. Of the 25 selective cases it got 6 and had 3 backwards, and it called 9 of the other 25 selective. Where all the functionals agreed it was right for 19 of 38. On 24 further cases it got 11, as does that same guess. This tests the slabs, the energies and that rule together, and says nothing of any one energy's accuracy. The simpler comparisons of rates that are given here weren't tested themselves, and neither they nor the methods' agreement should be read as a forecast of whether or where a film grows. Each surface is one small, ideal patch, which is taken to stay as it is. A rate is that of the most reactive site that was found, however scarce, so a face with few such sites can seem as reactive as one with many. Steps, grain boundaries, dirt, later reactions, the precursor's decomposition in the gas and the growth of nuclei are left out, so a ratio of first steps' rates isn't a film's selectivity. This method's transition states missed our check against measurements: r²SCAN+rVV10 put 18 of 19, mostly of small molecules on silicon and metals, lower against the gas than experiments do, and was off by 0.38 eV on average (76% of their mean size, or 3.7 decades in a rate at 250 °C), and rev-vdW-DF2 by 0.30 eV (59%). A second check judged r²SCAN+rVV10's mean errors by pass marks that we fixed beforehand. Its measurements are mostly of small molecules, and its desorptions mostly of weakly bound ones, near 200 K. The 55 free-energy barriers to desorption from metals were 22% off, mostly too high, which passes, but is no better than guessing one value for all (rev-vdW-DF2 was 30% off, mostly too low, and misses). Without Au and Ag r²SCAN+rVV10's error is 32%, which would miss. The 31 on bare oxides and graphite were 18% off, which passes (rev-vdW-DF2 was 29% off, and misses). The 20 prefactors of desorption were 1.5 decades off, mostly too high, which only just passes, but is no better than guessing one value for all. The 16 free-energy barriers to a first reaction on metals were 26% off, mostly too low, which misses (rev-vdW-DF2 was 26% off, mostly too low, and misses). The 14 free-energy barriers to a layer's decomposition on metals were 51% off, mostly too high, which misses, and is no better than guessing one value for all (rev-vdW-DF2 was 50% off, and misses). The worst was four times too high, in a perfect layer that left its fragments no free site, and 3 more layers gave no value. The 10 chances that a precursor reacts at a collision were 4.2 decades off, too high in 8, which misses, and is no better than guessing one value for all (rev-vdW-DF2 was 4.0 decades off, too high in 8, and misses). About half of those references are our estimates from the dose that saturates a face, whereas the calculation is for its best site. The 12 chances that H₂ or CH₄ reacts at a collision with a metal were 1.6 decades off, too high in 12, which passes (rev-vdW-DF2 was 1.0 decades off, too high in 10, and passes). The 43 full layers' densities were 27% off, which misses. On metals the outcome was right for 42 of 43 molecules that react on heating, and 18 of 27 that leave whole, which misses. Another 5 of its slowest cases hadn't ended. No rate was checked for a precursor of Mo, Ru or Hf, on a native oxide, or for any precursor on a layer. The SiO₂ slab isn't in its lowest form. The values here count from the slab as it was prepared, unless they say otherwise.", "definitions": "Energies are electronic ones, in eV, with no zero-point term. A binding energy, a top and a reaction energy count from the surface and the molecule apart, and are negative where they lie lower. A reaction's top is its highest saddle, or what stands in for one, and its products may lie higher still. Its barrier is that top above the whole molecule's bound state, as it's given. No barrier was searched between that state and the gas or a path's start, so the desorption barrier is taken as the binding's size. A reaction's values are those of the site where its path was followed, and its product may lie lower at another. A table of the fastest reaction's rates takes each method's own fastest at each temperature. But on a layer each reaction's way in from the gas was followed too, and gives the top where it's the harder step. A layer's loss counts from the intact layer, with any co-reactant apart. It's that of one of the better-held molecules, so a weaker one may go sooner, and the last ones later. A method that has no value for it is given r²SCAN+rVV10's in the fates. Those and the uptakes are a freshly dosed layer's, before any co-reactant. A star marks what is bound to the surface, and ·H a molecule or ligand that has taken up a hydrogen.", "rates": {"about": "Rates are by transition-state theory, from each named method's energies on r²SCAN+rVV10's structures, with a value for each temperature. The spread is the range of the methods' logarithms. rev-vdW-DF2 and optB88-vdW are close kin, so their agreement shows little. Gases are ideal, with their translation, rigid rotation, symmetry number and spin. Calculated vibrations are r²SCAN+rVV10's harmonic ones, of the whole molecule and of the surface's light atoms that it engages. A small imaginary one counts as real, and any under 50 cm⁻¹ is raised to that. Estimated vibrations come from a rule of ours, which turns a gas's rigid motions into soft vibrations and is fitted to calculated ones, so their prefactors are only typical ones. On 919 calculated states, most of them outside that fit, it misses the free energy's thermal part by 12% on average (about 13-fold in a rate at 280 °C), and by far more with bulky ligands, so it's shifted to match a like calculated state where there is one. For a bulky precursor that is bonded or reacting on an insulator's layer, that shift instead comes from fits of ours to how tightly its structure is held, made on about 4,000 calculated states. With each face left out in turn, they miss those states' thermal part by 5% on average (about threefold in a rate at 250 °C). They're less sure in the most crowded states, and at a top that is no saddle. On a conductor's layer the same fits are used, and are less sure, since they were made on insulators. They're corrected there by half of their mean miss on the clean face, for that precursor or else for others. Every site is taken to cover 0.2 nm², to match the calculated one, to ignore its neighbours and to trap each molecule that strikes it while it's empty. Desorption follows from that by detailed balance. “At once” marks a constant over kT/h, about 10¹³ s⁻¹, where this theory fails and no spread is given. A reaction's rate is how fast an unreacted site is converted for good, if that were its only reaction. A product can fall back until its by-product leaves, or until a further step uses it up, which is assumed to take a second. Only the time that a site spends unreacted is counted, so a rate can exceed that step's. A layer's group that leaves as a molecule counts as lost only once it's in the gas. An H atom that splits off an arriving molecule on a metal is assumed not to return. The rate includes the wait for a molecule, so it can't exceed the collisions, and methods that all reach that limit may still differ on the barrier. Tunnelling, other conformers and a weakly bound molecule's free gliding are left out, so the spread isn't the whole error. These are single steps on an ideal face, and not rates of growth.", "celsius": [150, 250, 350], "pressures_Pa": {"precursor": 10, "inhibitor": 100, "co-reactant": 100}}, "surfaces": {"Ru(0001)": {"is": "bare Ru(0001)", "work_function_eV": {"r²SCAN+rVV10": 5.15}}, "SiO₂": {"is": "amorphous SiO₂ with 4.1 OH per nm²", "note": "This is one patch of 1.5 nm² of one glass, whose sites differ from each other and from other patches'. It has strained small rings, and hollows about 5 Å deep.", "its_form_here": "These are the values of another form of the surface, 0.02 eV below the prepared one in r²SCAN+rVV10, to which it relaxed once a molecule was taken off.", "slab's_band_edges_from_the_vacuum_eV": {"r²SCAN+rVV10": {"highest_filled": -7.92, "lowest_empty": -1.73}, "HSE06-D3(BJ)": {"highest_filled": -8.87, "lowest_empty": -1.55}}}}, "precursor_on_the_clean_surfaces": {"Ru(0001)": {"cell": "1.01 nm², 64 atoms before the gas, 3×3 k-points and 540 eV", "whole_molecule": {"held_by": "4 bonds between its C and the face's Ru, 4 bonds between its N and the face's Ru and 1 bond between its O and the face's Ru", "shortest_distances_Å": {"its C to the face's Ru": 2.02, "its N to the face's Ru": 2.11, "its O to the face's Ru": 2.2}, "its_most_stretched_bond": "C–N, by 17%", "bader_charge_of_the_bound_molecule_e": -1.58, "binding_energy_eV": {"r²SCAN+rVV10": -2.86, "rev-vdW-DF2": -2.38, "optB88-vdW": -2.28, "spread": "0.58 eV (20%)"}, "vibrations": "calculated", "desorption": {"log10_prefactor_per_second_at_250_C": 23.0, "log10_rate_constant_per_second": {"r²SCAN+rVV10": [-11.5, -4.9, -0.5], "rev-vdW-DF2": [-5.8, -0.3, 3.4], "optB88-vdW": [-4.6, 0.7, 4.3], "spread": [6.9, 5.6, 4.8]}}}, "fastest_reaction_by_r²SCAN+rVV10_at_250_C": {"equation": "Si(NCO)₄ → Si(NCO)₃* + NCO*", "doubts": ["Some of these results are doubtful; see the notes after them."], "sort": "scission of its Si–NCO bond", "lengths_at_its_top_Å": {"Si–N, parting": 2.09}, "bader_charge_of_the_gas's_atoms_at_its_end_e": -1.35, "barrier_eV": {"r²SCAN+rVV10": 0.98, "rev-vdW-DF2": 0.94, "optB88-vdW": 1.05, "spread": "0.11 eV (11%)"}, "top_eV": {"r²SCAN+rVV10": -1.88, "rev-vdW-DF2": -1.44, "optB88-vdW": -1.23, "spread": "0.65 eV (35%)"}, "reaction_energy_eV": {"r²SCAN+rVV10": -2.53, "rev-vdW-DF2": -2.11, "optB88-vdW": -1.93, "spread": "0.60 eV (24%)"}, "vibrations": "calculated", "log10_prefactor_per_second_at_250_C": 13.1, "notes_on_the_results": {"doubts": ["By r²SCAN+rVV10 at 250 °C its product mostly falls back, so its rate rests on the assumed further step, and would be higher if that is quicker, as when its parts move apart on the metal or one of them desorbs.", "Another proposed path, which might be lower, came to nothing in DFT.", "Its reaction energy is that of a lower form of the product, to which no way was calculated."]}}, "log10_rate_of_the_fastest_reaction_per_site_per_second": {"r²SCAN+rVV10": [-2.4, -1.6, -1.1], "rev-vdW-DF2": [-1.7, -1.0, -0.7], "optB88-vdW": [-2.6, -1.8, -1.6], "spread": [0.9, 0.8, 0.9]}}, "SiO₂": {"cell": "1.45 nm², 101 atoms before the gas, 1×1 k-points and 540 eV", "whole_molecule": {"held_by": "2 hydrogen bonds between its O and the face's H", "shortest_distances_Å": {"its O to the face's H": 1.94}, "bader_charge_of_the_bound_molecule_e": 0.0, "binding_energy_eV": {"r²SCAN+rVV10": -1.14, "rev-vdW-DF2": -0.95, "optB88-vdW": -1.31, "HSE06-D3(BJ)": -1.2, "ωB97M-V": -1.2, "spread": "0.36 eV (32%)"}, "vibrations": "calculated", "desorption": {"log10_prefactor_per_second_at_250_C": 19.9, "log10_rate_constant_per_second": {"r²SCAN+rVV10": [7.5, 9.9, 11.5], "rev-vdW-DF2": [9.8, 11.8, 13.1], "optB88-vdW": [5.5, 8.2, 10.1], "HSE06-D3(BJ)": [6.9, 9.4, 11.0], "ωB97M-V": [6.9, 9.4, 11.0], "spread": [4.3, 3.6, 3.0]}}}, "fastest_reaction_by_r²SCAN+rVV10_at_250_C": {"equation": "O–H* + Si(NCO)₄ → O–Si(NCO)₃* + HNCO", "sort": "exchange of its NCO with the face's O–H", "lengths_at_its_top_Å": {"O–H, parting": 1.14, "Si–N, parting": 1.82, "H–N, forming": 1.34, "Si–O, forming": 1.8}, "barrier_eV": {"r²SCAN+rVV10": 1.37, "rev-vdW-DF2": 1.27, "optB88-vdW": 1.5, "HSE06-D3(BJ)": 1.44, "ωB97M-V": 1.57, "spread": "0.30 eV (22%)"}, "top_eV": {"r²SCAN+rVV10": 0.23, "rev-vdW-DF2": 0.32, "optB88-vdW": 0.18, "HSE06-D3(BJ)": 0.24, "ωB97M-V": 0.37, "spread": "0.19 eV (83%)"}, "reaction_energy_with_the_by_product_in_the_gas_eV": {"r²SCAN+rVV10": -0.47, "rev-vdW-DF2": -0.39, "optB88-vdW": -0.56, "HSE06-D3(BJ)": -0.48, "ωB97M-V": -0.51, "spread": "0.17 eV (36%)"}, "desorption_barrier_of_the_by_product_eV": {"r²SCAN+rVV10": 0.59, "rev-vdW-DF2": 0.52, "optB88-vdW": 0.6, "HSE06-D3(BJ)": 0.58, "ωB97M-V": 0.55, "spread": "0.08 eV (14%)"}, "vibrations": "calculated", "log10_prefactor_per_second_at_250_C": 12.1}, "log10_rate_of_the_fastest_reaction_per_site_per_second": {"r²SCAN+rVV10": [-5.6, -5.3, -5.0], "rev-vdW-DF2": [-6.7, -6.2, -5.8], "optB88-vdW": [-5.1, -4.8, -4.7], "HSE06-D3(BJ)": [-5.8, -5.4, -5.1], "ωB97M-V": [-7.3, -6.7, -6.2], "spread": [2.2, 1.9, 1.5]}}}, "inhibitor_on_the_clean_surfaces": {"Ru(0001)": {"cell": "1.01 nm², 64 atoms before the gas, 3×3 k-points and 510 eV", "whole_molecule": {"held_by": "3 bonds between its C and the face's Ru and 1 bond between its N and the face's Ru", "shortest_distances_Å": {"its C to the face's Ru": 2.15, "its N to the face's Ru": 2.21}, "its_most_stretched_bond": "C–C, by 4%", "bader_charge_of_the_bound_molecule_e": -0.29, "binding_energy_eV": {"r²SCAN+rVV10": -3.48, "rev-vdW-DF2": -3.03, "optB88-vdW": -2.75, "spread": "0.73 eV (21%)"}, "vibrations": "calculated", "desorption": {"log10_prefactor_per_second_at_250_C": 19.0, "log10_rate_constant_per_second": {"r²SCAN+rVV10": [-22.2, -14.3, -8.9], "rev-vdW-DF2": [-16.8, -10.0, -5.3], "optB88-vdW": [-13.5, -7.2, -3.0], "spread": [8.7, 7.1, 5.9]}}}, "fastest_reaction_by_r²SCAN+rVV10_at_250_C": {"equation": "aniline → NHPh* + H*, by N–H scission", "doubts": ["Some of these results are doubtful; see the notes after them."], "sort": "scission of its N–H bond", "lengths_at_its_top_Å": {"N–H, parting": 1.45}, "bader_charge_of_the_gas's_atoms_at_its_end_e": -1.01, "barrier_eV": {"r²SCAN+rVV10": 0.95, "rev-vdW-DF2": 0.91, "optB88-vdW": 0.94, "spread": "0.04 eV (4%)"}, "reaction_energy_eV": {"r²SCAN+rVV10": -3.47, "rev-vdW-DF2": -3.03, "optB88-vdW": -2.73, "spread": "0.74 eV (21%)"}, "vibrations": "calculated and estimated", "log10_prefactor_per_second_at_250_C": 13.3, "notes_on_the_results": {"doubts": ["By r²SCAN+rVV10 at 250 °C its H could return within a second, so its rate holds only if that H is carried off.", "Its reaction energy is that of a lower form of the product, to which no way was calculated."]}}, "log10_rate_of_the_fastest_reaction_per_site_per_second": {"r²SCAN+rVV10": [4.1, 5.3, 5.3], "rev-vdW-DF2": [4.6, 5.3, 5.3], "optB88-vdW": [4.2, 5.3, 5.3], "spread": [0.5, 0.0, 0.0]}, "other_reactions": [{"equation": "aniline → C₆H₆N* + H*, by C–H scission", "r²SCAN+rVV10": {"reaction_energy_eV": -3.14}}]}, "SiO₂": {"cell": "1.45 nm², 101 atoms before the gas, 1×1 k-points and 540 eV", "whole_molecule": {"held_by": "1 hydrogen bond between its N and the face's H", "shortest_distances_Å": {"its N to the face's H": 1.73}, "bader_charge_of_the_bound_molecule_e": 0.11, "binding_energy_eV": {"r²SCAN+rVV10": -1.13, "rev-vdW-DF2": -1.03, "optB88-vdW": -1.3, "HSE06-D3(BJ)": -1.16, "ωB97M-V": -1.17, "spread": "0.27 eV (24%)"}, "vibrations": "calculated", "desorption": {"log10_prefactor_per_second_at_250_C": 17.4, "log10_rate_constant_per_second": {"r²SCAN+rVV10": [5.1, 7.5, 9.0], "rev-vdW-DF2": [6.3, 8.5, 9.9], "optB88-vdW": [3.1, 5.8, 7.7], "HSE06-D3(BJ)": [4.7, 7.2, 8.8], "ωB97M-V": [4.7, 7.1, 8.7], "spread": [3.2, 2.7, 2.2]}}}, "fastest_reaction_by_r²SCAN+rVV10_at_250_C": {"equation": "OH* + aniline → NHPh* + H₂O", "doubts": ["Some of these results are doubtful; see the notes after them."], "sort": "condensation of its N–H with the face's O–H group", "lengths_at_its_top_Å": {"N–H, parting": 1.34, "O–H, parting": 1.34, "Si–N, forming": 1.85, "H–O, forming": 1.18}, "barrier_eV": {"r²SCAN+rVV10": 1.66, "rev-vdW-DF2": 1.54, "optB88-vdW": 1.68, "HSE06-D3(BJ)": 1.67, "ωB97M-V": 1.8, "spread": "0.26 eV (16%)"}, "desorption_barrier_of_the_by_product_eV": {"r²SCAN+rVV10": 0.5, "rev-vdW-DF2": 0.38, "optB88-vdW": 0.46, "HSE06-D3(BJ)": 0.39, "ωB97M-V": 0.47, "spread": "0.12 eV (24%)"}, "vibrations": "calculated", "log10_prefactor_per_second_at_250_C": 11.8, "notes_on_the_results": {"doubts": ["An approximate top stands in for its transition state, so its rate is rough.", "Its top is a saddle that a separate search of ours found, and wasn't converged again here."]}}, "log10_rate_of_the_fastest_reaction_per_site_per_second": {"r²SCAN+rVV10": [-6.4, -4.9, -4.1], "rev-vdW-DF2": [-5.8, -4.7, -4.0], "optB88-vdW": [-6.5, -3.6, -3.0], "HSE06-D3(BJ)": [-6.5, -4.7, -4.0], "ωB97M-V": [-8.1, -5.9, -5.0], "spread": [2.3, 2.3, 2.0]}, "other_reactions": [{"equation": "aniline → NHPh* + H*, by N–H scission, opening one of the face's Si–O bonds", "r²SCAN+rVV10": {"reaction_energy_eV": -0.46}, "notes_on_the_results": {"doubts": ["At 250 °C its product mostly falls back."]}}]}}, "inhibitor_layers": {"Ru(0001)": {"form": "a layer of C₆H₆N from aniline, held by N–Ru and C–Ru bonds (aniline → C₆H₆N* + ½ H₂)", "molecules_in_the_cell": 3, "molecules_per_nm2": 1.9, "height_Å": 2.6, "bonds_to_the_face": {"N–Ru": {"for_each_molecule": 1.0, "mean_Å": 2.14}, "C–Ru": {"for_each_molecule": 4.7, "mean_Å": 2.28}}, "share_of_the_face_hidden_from_above": 0.74, "widest_opening_from_above_Å": 3.6, "widest_opening_with_one_missing_Å": 6.8, "energy_of_adding_the_first_eV": {"r²SCAN+rVV10": -2.85, "rev-vdW-DF2": -2.47, "optB88-vdW": -2.26, "spread": "0.59 eV (21%)"}, "loss_by_H₂O": {"equation": "C₆H₆N* + H₂O → aniline + OH*", "doubts": ["Some of these results are doubtful; see the notes after them."], "top_eV": {"rev-vdW-DF2": -0.77, "optB88-vdW": -0.76}, "note": "In r²SCAN+rVV10 its top is crossed far faster than this, and the rate is set by the escape of what leaves.", "reaction_energy_with_the_by_product_adsorbed_eV": {"rev-vdW-DF2": -0.86, "optB88-vdW": -0.87}, "reaction_energy_with_the_by_product_in_the_gas_eV": {"r²SCAN+rVV10": 2.12, "rev-vdW-DF2": 1.84, "optB88-vdW": 1.59, "spread": "0.53 eV (25%)"}, "the_same_with_the_product_settled_to_a_lower_form_which_the_rates_do_not_use_eV": {"r²SCAN+rVV10": 1.93, "rev-vdW-DF2": 1.71, "optB88-vdW": 1.5, "spread": "0.43 eV (22%)"}, "vibrations": "calculated", "notes_on_the_results": {"doubts": ["The layer is crowded, in that its weakest molecule gains 0.5 eV less than a lone one in r²SCAN+rVV10. Any one molecule's loss can relieve that, so a fast loss may only thin the layer."]}}}, "SiO₂": {"form": "a layer of C₆H₆N from aniline, held by N–Si bonds, in place of some of the face's OH (aniline + OH* → C₆H₆N* + H₂O)", "molecules_in_the_cell": 5, "molecules_per_nm2": 3.4, "height_Å": 3.9, "bonds_to_the_face": {"N–Si": {"mean_Å": 1.7}}, "hydrogen_bonds": {"the face's O–H to its N": {"for_each_molecule": 0.2, "mean_Å": 1.78}, "its N–H to the face's O": {"for_each_molecule": 0.2, "mean_Å": 2.17}}, "share_of_the_face_hidden_from_above": 0.81, "widest_opening_from_above_Å": 3.2, "widest_opening_with_one_missing_Å": 4.3, "energy_of_adding_the_first_eV": {"r²SCAN+rVV10": 0.11, "rev-vdW-DF2": 0.12, "optB88-vdW": -0.07, "HSE06-D3(BJ)": -0.05, "ωB97M-V": 0.0, "spread": "0.19 eV (173%)"}, "notes_on_the_results": {"doubts": ["By r²SCAN+rVV10 this form wouldn't be taken up in 100 s at 100 Pa and then stay for a second, between 100 and 300 °C, so the layer may not form.", "At 200 °C, with the inhibitor at 100 Pa and what it gives off at 0.1 Pa, this layer's free energy is about 0.4 eV a cell above that of a layer of 1 molecule, by r²SCAN+rVV10 and a lone molecule's thermal terms. So it would fill only with more of the inhibitor, or less of that gas."]}}}, "precursor_on_a_full_layer": {"Ru(0001)": {"cell": "1.57 nm², with 139 atoms in the slab and its layer, 2×2 k-points and a cutoff of 540 eV", "whole_molecule": {"held_by": "bonding of its C to the face's Ru, bonding of its O to the face's Ru and hydrogen bonding of its N to an inhibitor's H", "shortest_distances_Å": {"its N to an inhibitor's H": 2.01, "its O to the face's Ru": 2.08, "its C to the face's Ru": 2.06}, "height_of_its_Si_above_the_undisturbed_layer's_highest_heavy_atom_Å": 2.4, "bader_charge_of_the_bound_molecule_e": -1.08, "binding_energy_eV": {"r²SCAN+rVV10": -1.77, "rev-vdW-DF2": -1.49, "optB88-vdW": -1.7, "spread": "0.28 eV (16%)"}, "vibrations": "estimated", "desorption": {"log10_prefactor_per_second_at_250_C": 20.6, "log10_rate_constant_per_second": {"r²SCAN+rVV10": [-0.1, 3.9, 6.6], "rev-vdW-DF2": [3.2, 6.5, 8.8], "optB88-vdW": [0.8, 4.6, 7.1], "spread": [3.3, 2.6, 2.2]}}}, "fastest_reaction_by_r²SCAN+rVV10_at_250_C": {"equation": "Si(NCO)₄ → Si(NCO)₃* + NCO*", "doubts": ["Some of these results are doubtful; see the notes after them."], "sort": "scission of its Si–NCO bond", "lengths_at_its_top_Å": {"Si–N, parting": 1.96}, "barrier_eV": {"r²SCAN+rVV10": 0.19, "rev-vdW-DF2": 0.3, "optB88-vdW": 0.41, "spread": "0.22 eV (116%)"}, "top_eV": {"r²SCAN+rVV10": -1.57, "rev-vdW-DF2": -1.2, "optB88-vdW": -1.28, "spread": "0.37 eV (24%)"}, "reaction_energy_eV": {"r²SCAN+rVV10": -2.2, "rev-vdW-DF2": -1.75, "optB88-vdW": -1.82, "spread": "0.45 eV (20%)"}, "vibrations": "estimated", "log10_prefactor_per_second_at_250_C": 10.7, "notes_on_the_results": {"doubts": ["By r²SCAN+rVV10 at 250 °C its product mostly falls back, so its rate rests on the assumed further step, and would be higher if that is quicker."]}}, "log10_rate_of_the_fastest_reaction_per_site_per_second": {"r²SCAN+rVV10": [4.1, 3.3, 0.5], "rev-vdW-DF2": [2.5, -0.4, -3.1], "optB88-vdW": [0.9, 0.1, -2.6], "spread": [3.2, 3.7, 3.6]}, "other_reactions": [{"equation": "[C₆H₆N]* + Si(NCO)₄ → NCO* + [C₆H₆N]Si(NCO)₃*, where the inhibitor's group is in square brackets", "r²SCAN+rVV10": {"top_eV": -1.06, "reaction_energy_eV": -1.53}, "notes_on_the_results": {"doubts": ["At 250 °C its product mostly falls back."]}}]}, "SiO₂": "It wasn't calculated, since this layer isn't shown to stay at any of these temperatures, by any of the methods."}, "precursor_on_a_layer_with_one_molecule_missing": {"Ru(0001)": {"cell": "1.57 nm², with 126 atoms in the slab and its layer, 2×2 k-points and a cutoff of 540 eV", "not_searched": ["No further reaction was searched, since in the learned potential the precursor reacts freely with the face itself."], "whole_molecule": {"held_by": "bonding of its C to the face's Ru, bonding of its N to the face's Ru and hydrogen bonding of its O to an inhibitor's H", "shortest_distances_Å": {"its N to the face's Ru": 2.12, "its C to the face's Ru": 2.06}, "height_of_its_Si_above_the_undisturbed_layer's_highest_heavy_atom_Å": 0.6, "bader_charge_of_the_bound_molecule_e": -1.61, "binding_energy_eV": {"r²SCAN+rVV10": -3.26, "rev-vdW-DF2": -2.93, "optB88-vdW": -2.92, "spread": "0.34 eV (10%)"}, "vibrations": "estimated", "desorption": {"log10_prefactor_per_second_at_250_C": 22.5, "log10_rate_constant_per_second": {"r²SCAN+rVV10": [-16.2, -8.8, -3.8], "rev-vdW-DF2": [-12.3, -5.6, -1.1], "optB88-vdW": [-12.1, -5.5, -1.0], "spread": [4.1, 3.3, 2.8]}}}, "fastest_reaction_by_r²SCAN+rVV10_at_250_C": {"equation": "Si(NCO)₄ → Si(NCO)₃* + NCO*", "doubts": ["Some of these results are doubtful; see the notes after them."], "sort": "scission of its Si–NCO bond", "lengths_at_its_top_Å": {"Si–N, parting": 2.15}, "barrier_eV": {"r²SCAN+rVV10": 1.22, "rev-vdW-DF2": 1.25, "optB88-vdW": 1.25, "spread": "0.03 eV (2%)"}, "top_eV": {"r²SCAN+rVV10": -2.05, "rev-vdW-DF2": -1.69, "optB88-vdW": -1.68, "spread": "0.37 eV (18%)"}, "reaction_energy_eV": {"r²SCAN+rVV10": -2.75, "rev-vdW-DF2": -2.31, "optB88-vdW": -2.34, "spread": "0.44 eV (16%)"}, "vibrations": "estimated", "log10_prefactor_per_second_at_250_C": 13.0, "notes_on_the_results": {"doubts": ["By r²SCAN+rVV10 at 250 °C its product mostly falls back, so its rate rests on the assumed further step, and would be higher if that is quicker, as when its parts move apart on the metal or one of them desorbs."]}}, "log10_rate_of_the_fastest_reaction_per_site_per_second": {"r²SCAN+rVV10": [-3.6, -2.4, -1.7], "rev-vdW-DF2": [-5.0, -3.6, -2.6], "optB88-vdW": [-4.4, -3.1, -2.3], "spread": [1.4, 1.2, 0.9]}}, "SiO₂": "It wasn't calculated, since this layer isn't shown to stay at any of these temperatures, by any of the methods."}, "comparison": {"about": "These are calculated steps on ideal slabs, and no forecast of whether or where a film grows, even where the methods agree. A rule that we built on such steps called 22 of 50 published cases of selective deposition rightly (44%), where always saying “no selectivity” gets 25. What follows comes from the same states as the rates above. The precursor's uptake is how often an empty site gains it for at least a second. Where the bound molecule stays that long, every collision is assumed to count, less any that a calculated saddle before that state turns back. Otherwise it's the collisions times the chance of its likeliest reaction that leaves its central atom there. It has a range where a product can fall back or carry that atom off, or where the whole molecule, if it ignored its neighbours, would fill most sites but leaves within a second, as the further step that uses that state up takes a second or no time. Where r²SCAN+rVV10 has a by-product leave within that second, its calculated exit is the further step, and gives no range. By our own criterion the inhibitor stays where a lone molecule takes the layer's form within 100 s at 100 Pa, and then can't return to the gas within a second. A form that loses an H to a metal, or an acidic one to a bare metallic nitride's N or a metal's adsorbed O (whose hop to the metal is assumed), stays instead unless it's over 0.2 eV uphill in free energy, with that H adsorbed or gone as H₂ at 0.1 Pa, and always where we lack the H's energy. The layer is then taken to be complete, unless heat removes one of its molecules, or takes one over the top of a scission on a metal (other than a β hydrogen's), within a second, which may only thin it, and the precursor then has no rate. Nor has it where a form that wouldn't last crosses such a top, or loses one of two fragments other than H, sooner than it returns to the gas. Otherwise, where no form stays the surface is taken to be clean, though a few molecules may still break there, and where only another form does, whose layer wasn't calculated, the precursor has no rate. A layer is full by our own cut-off on what a further molecule gains, and a missing molecule's site is as it was before the inhibitor came. Further bonds, cross-links and reactions of a molecule's leftover ligands are left out, and only a few sorts of loss were searched. A form that has given off a by-product is assumed not to return, though on a hydroxylated oxide it might, by taking a neighbouring OH's proton.", "the_inhibitor's_fate": {"Ru(0001)": {"note": "These leave out its decomposition, which has no calculated rate.", "r²SCAN+rVV10": ["stays unless it decomposes", "stays unless it decomposes", "stays unless it decomposes"], "rev-vdW-DF2": ["stays unless it decomposes", "stays unless it decomposes", "stays unless it decomposes"], "optB88-vdW": ["stays unless it decomposes", "stays unless it decomposes", "stays unless it decomposes"]}, "SiO₂": {"r²SCAN+rVV10": ["reacts too slowly to stay", "reacts too slowly to stay", "reacts too slowly to stay"], "rev-vdW-DF2": ["reacts too slowly to stay", "reacts too slowly to stay", "reacts too slowly to stay"], "optB88-vdW": ["reacts too slowly to stay", "reacts too slowly to stay", "reacts too slowly to stay"], "HSE06-D3(BJ)": ["reacts too slowly to stay", "reacts too slowly to stay", "reacts too slowly to stay"], "ωB97M-V": ["reacts too slowly to stay", "reacts too slowly to stay", "reacts too slowly to stay"]}}, "log10_of_the_precursor's_uptake_on_Ru(0001)_over_that_on_SiO₂": {"without the inhibitor": {"r²SCAN+rVV10": [9.9, 9.5, 9.2], "rev-vdW-DF2": [11.0, 10.4, "5.9 to 10.0"], "optB88-vdW": [9.3, "6.6 to 9.1", "3.4 to 8.8"], "spread": [1.7, 3.8, 5.8]}}, "at_250_C": {"the inhibitor": "By r²SCAN+rVV10, on Ru(0001) the inhibitor stays unless it decomposes, and on SiO₂ it reacts too slowly to stay. On Ru(0001) one more molecule would still lower the free energy, by about 0.2 eV, so a real layer may be denser, and may block better. On Ru(0001) no rate is given for the layer's loss by heat. On SiO₂ the inhibitor would react in about 10^4.9 s, so a longer dose or a slightly lower barrier would leave some of it. On SiO₂ the inhibitor's own barrier is rough, as its top is no saddle.", "without the inhibitor": "By r²SCAN+rVV10, on Ru(0001) the precursor binds by 2.9 eV and stays, and is assumed to be taken up at every collision, which is an upper limit, as any barrier on its way in is left out. On SiO₂ the precursor is taken up by reacting (O–H* + Si(NCO)₄ → O–Si(NCO)₃* + HNCO), at about 10^-5 s⁻¹. Its calculated uptake is at least tenfold faster on Ru(0001) by all 3 methods."}}}